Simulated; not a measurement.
{"formula": "Y2Rh12Si7", "space_group": "P-3", "property": "optical response and colour of a metal", "method": {"name": "r²SCAN", "program": "dft", "known_error": "In our tests on 21 metals, its reflectance near 633 nm missed the measured one by 4 percentage points in the median, but by 19 to 28 in copper, TiN and AuAl₂, and in an earlier test by 38 in VN."}, "notes": ["The spectrum is that of independent particles, without local fields or spin–orbit coupling. The free electrons' damping isn't calculated, but taken as 0.1 eV. The transitions between bands are smeared by 0.1 eV, and their lifetimes, which would smooth peaks and dips, are left out.", "A reflectance is a flat surface's at normal incidence, and the colour is that of its mirror reflection in daylight. They and ε are means over polarisations. The film is free-standing and has that mean ε, and the sunlight is AM1.5G. The sphere is far smaller than the wavelength, and a value for a range is a mean over photon energy.", "The lowest plasmon is taken as the first energy at which ε₁ rises through zero with an ε₂ under 2, or under 5 if that zero is sharp. The strongest peak of energy loss can lie far higher. Over 8 eV ε₁ often grazes zero, so the plasmon can be many eV wide, and another zero could have counted. Its energy hasn't been tested against measurement."], "structure": {"cell": {"a": 9.66, "c": 3.833}, "sites": [["Y", "2d", "1/3", "2/3", 0.249], ["Rh", "6g", 0.0626, 0.4431, 0.7483], ["Rh", "6g", 0.1191, 0.2622, 0.2441], ["Si", "1a", 0, 0, 0], ["Si", "6g", 0.1098, 0.7098, 0.7485]], "relaxed_in": "r²SCAN", "starting_structure": "a calculated one from the Alexandria database"}, "values": {"unscreened_plasma_energy_of_free_electrons_eV": 2.5, "least_unscreened_plasma_energy_over_polarisations_eV": 2.25, "polarisation_of_plasmon_and_onset": "along c", "lowest_plasmon_eV": 19.06, "interband_onset_eV": null, "reflectance_percent": {"450 nm": 53, "550 nm": 57, "633 nm": 59, "650 nm": 58}, "permittivity_at_633_nm": {"ε1": -2.7, "ε2": 24}, "interband_ε2": {"0.5 eV": 53, "0.75 eV": 50, "1 eV": 49, "1.25 eV": 38, "1.5 eV": 33, "2 eV": 23, "3 eV": 12, "5 eV": 8.1}, "plasmonic_quality_−ε1/ε2_at_633_nm": 0.11, "colour_CIELAB": {"L*": 80, "a*": 0, "b*": 4, "C*": 4}, "sunlight_absorbed_by_an_opaque_piece_percent": 41, "daylight_through_a_10_nm_film_percent": 22, "width_of_hyperbolic_range_eV": 0.0, "absorption_of_a_small_sphere_in_water_um2_per_um3": {"400 to 700 nm": 16, "700 to 1350 nm": 4.1}, "mean_interband_ε2_from_800_to_2500_nm": 44}, "ground_state": {"method": "r²SCAN", "program": "dft", "energy_above_hull_meV_per_atom": 0, "magnetic_order": "none"}, "notes_on_the_results": {"notes": ["The free electrons' plasma energy is 2.50 eV (2.2 across c and 2.9 along c). The plasmon is given for light polarised along c, where the crystal conducts best. That polarisation's ε₁ first rises through zero at 0.51 eV, but with an ε₂ of 47 that is too damped to count as a plasmon. The lowest zero that is sharp, or has little loss, is the plasmon at 19.06 eV.", "For light polarised along c, the ε₂ of the transitions between bands is already over 1 at 0.3 eV, the lowest energy that is looked at, so no onset is given. A clear window, in which it stays under 1 just above the plasmon, is looked for only where the plasmon lies under 5 eV.", "At 633 nm, depending on the polarisation, it reflects 60% across c and 57% along c, a contrast of 3 points.", "The absorption of a small sphere of it in water has no strong, clear peak between 0.5 and 5 eV, but rises to 48 μm² per μm³ by 5 eV. The sphere's plasmon needs ε₁ near −3.5 and a small ε₂.", "From 5.69 eV to 6.91 eV, ε₁ is negative for one polarisation and positive for another, and that is the widest of several such stretches. But to count as hyperbolic it has to be larger in size than ε₂ in both, and no such range is 0.05 eV wide. Within that stretch it comes nearest at 6.12 eV, where ε is 0.35 + 7.0i across c and −0.36 + 6.5i along c."]}, "run_times": {"this_property": ["r²SCAN single point with independent-particle optics (21 atoms, 275 k-points, 293 bands, k·p interpolation between the k-points): 82 s on 16 vCPUs (AMD EPYC)."]}}